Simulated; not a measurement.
{"formula": "Mn2Hf3S8", "space_group": "C2/m", "property": "altermagnetism and spin splitting", "method": {"name": "r²SCAN", "program": "dft", "known_error": "Its classing of a given order agreed with a second analysis for all 137 antiferromagnets in our tests, so it is as sure as the calculated order and structure."}, "notes": ["The values leave out spin–orbit coupling.", "The remaining notes are on the crystal's structure and ground state.", "r²SCAN can choose the wrong magnetic order, or give one to a crystal that really has none."], "caution": "The crystal's structure or ground state is in some doubt; see the notes after the results.", "values": {"is_altermagnet": false, "largest_spin_moment_within_a_sphere_μB": 4.23}, "structure": {"cell": {"a": 12.002, "b": 7.289, "c": 6.407, "beta": 95.86}, "sites": [["Mn", "4i", 0.2822, 0, 0.9371], ["Hf", "2a", 0, 0, 0], ["Hf", "4h", 0, 0.254, 0.5], ["S", "4i", 0.1173, 0, 0.3493], ["S", "4i", 0.3813, 0, 0.6271], ["S", "8j", 0.1262, 0.2385, 0.851]], "relaxed_in": "r²SCAN", "starting_structure": "a calculated one from the Alexandria database"}, "ground_state": {"method": "r²SCAN", "program": "dft", "energy_above_hull_meV_per_atom": 40, "magnetic_order": "antiferromagnetic"}, "notes_on_the_results": {"notes": ["In the calculated order, spins are parallel out to 3.83 Å, and opposed in all of the Mn–Mn pairs at 5.21 Å and in none at 6.41 Å. The real crystal's pattern can be another.", "It isn't an altermagnet, since a translation takes one spin's atoms to the other's, which makes the two spins' bands the same at every k-point. None of the orders that were searched is one.", "The remaining notes are on the crystal's structure and ground state.", "Without a U, the gap in r²SCAN of a compound with moments on an open d shell can be several times too narrow."]}}